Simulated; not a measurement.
{"formula": "ZnBeTe2", "space_group": "Cm", "property": "effective masses", "method": {"name": "r²SCAN+rVV10 without spin–orbit coupling or phonons, as the bare bands' conductivity masses, averaged over each edge's carriers at 300 K", "program": "The DFT code and BoltzTraP2 26.3.1", "known_error": "In our tests against HSE06 with spin–orbit coupling, r²SCAN's mean masses were 8% off for the electrons of 12 semiconductors and 13% off for the holes of nine, which were mostly too light."}, "notes": ["A carrier's mass is the harmonic mean over directions.", "The distance to the next band is the least at one k-point, among the states within 0.1 eV of the edge.", "Spin–orbit coupling on its heavy atoms can change the masses markedly.", "Coordinates of k are in the reciprocal axes of the conventional cell.", "The remaining notes are on the crystal's structure and ground state.", "The gap in r²SCAN+rVV10 is typically 20 to 30% too narrow, by our tests.", "With spin–orbit coupling a gap in r²SCAN+rVV10 is usually too narrow, so it needn't be nearer the real one than the gap without."], "caution": "Some of these results are doubtful; see the notes after them.", "structure": {"cell": {"a": 13.708, "b": 4.135, "c": 7.194, "beta": 99.76}, "sites": [["Zn", "2a", 0, 0, 0], ["Zn", "2a", 0.2452, 0, 0.7389], ["Be", "2a", 0.4945, 0, 0.4875], ["Be", "2a", 0.7491, 0, 0.249], ["Te", "2a", 0.1941, 0, 0.074], ["Te", "2a", 0.439, 0, 0.7916], ["Te", "2a", 0.6757, 0, 0.5368], ["Te", "2a", 0.9306, 0, 0.3193]], "relaxed_in": "r²SCAN+rVV10", "starting_structure": "a calculated one from the Alexandria database"}, "values": {"electron_mass_mₑ": 0.44, "electron_masses_by_direction_mₑ": {"at 4° from c": 0.27, "along b": 0.52, "at 4° from the normal to the bc plane": 0.9}, "electron_density_of_states_mass_mₑ": 1.7, "effective_density_of_conduction_states_at_300_K_per_cm3": 5.3e+19, "conduction_bottom_at": "near k = (0.66, 0.46, −0.54)", "distance_to_the_next_conduction_band_eV": 0.02, "hole_mass_mₑ": 0.4, "hole_masses_by_direction_mₑ": {"along b": 0.2, "at 25° from the normal to the ab plane": 0.52, "along [10−1]": 1.8}, "hole_density_of_states_mass_mₑ": 0.65, "effective_density_of_valence_states_at_300_K_per_cm3": 1.3e+19, "valence_top_at": "Γ", "distance_to_the_next_valence_band_eV": 0.02}, "ground_state": {"method": "r²SCAN+rVV10", "program": "dft", "energy_above_hull_meV_per_atom": 12, "magnetic_order": "none"}, "notes_on_the_results": {"notes": ["HSE06 puts the conduction bottom near k = (0.95, 0, −0.04), so the electrons' masses may differ from these."]}, "run_times": {"this_property": ["r²SCAN+rVV10 single point with band energies, 5 runs (8 atoms, 60 k-points): from 11 s (bands at 80 k-points) to 18 s (bands at 320 k-points) on 16 vCPUs (AMD EPYC), summing to 75 s.", "r²SCAN+rVV10 single point with band energies (8 atoms, 60 k-points, bands at 2 k-points): 9 s on 4 vCPUs (AMD EPYC).", "BoltzTraP2, band interpolation and Boltzmann transport (8 atoms, 6 bands, 576 irreducible k-points): 7 s on 4 vCPUs (Intel Xeon).", "Together these used 21 vCPU-minutes."]}}